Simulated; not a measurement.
{"formula": "CuHg2AlSe4", "space_group": "I-4", "property": "point defect", "of": {"defect": "Cu vacancy"}, "method": {"name": "HSE06 supercell at one k-point, with the atoms held where r²SCAN+rVV10 left them after a search in PBEsol, and corrected for its size", "program": "VASP 6.6.1, with our DFT code for the band gap and the permittivities, and pydefect 0.10.1 for the correction", "known_error": "This sort of defect wasn't checked systematically, but donors' levels deeper than 0.1 eV were 0.3 eV from measured ones on average, and anion vacancies' 0.5 eV."}, "notes": ["A shallow level's depth isn't the hybrid's own, since the model takes its mass and permittivity from the study in r²SCAN.", "The remaining notes are on the crystal's structure and ground state.", "r²SCAN+rVV10 puts Cu's and Ag's filled d levels too high, so such a compound's gap is typically 0.6 to 1.1 eV too narrow, and can close."], "caution": "Some of these results are doubtful; see the notes after them.", "structure": {"cell": {"a": 5.887, "c": 11.466}, "sites": [["Cu", "2a", 0, 0, 0], ["Hg", "2b", 0, 0, 0.5], ["Hg", "2c", 0, 0.5, 0.25], ["Al", "2d", 0, 0.5, 0.75], ["Se", "8g", 0.21, 0.2506, 0.8758]], "relaxed_in": "r²SCAN+rVV10", "starting_structure": "a calculated one from the Alexandria database"}, "values": {"host_band_gap_eV": 0.87, "stable_charges": [0, -1], "transition_levels": [{"charges": "0/-1", "above_valence_band_eV": 0.02, "below_conduction_band_eV": 0.85, "kind": "shallow acceptor"}]}, "ground_state": {"method": "r²SCAN+rVV10", "program": "our DFT code", "energy_above_hull_meV_per_atom": 7, "magnetic_order": "none"}, "notes_on_the_results": {"notes": ["Charges from +1 to −1 were calculated, in a supercell of 48 atoms whose images lie 10.9 Å apart. There, at one mean-value k-point, away from Γ, VASP relaxed six defect structures with PBEsol, and then, with r²SCAN+rVV10, the best at each charge that the defect held. A relaxation stops, often at its first step in the second functional, once it is predicted to gain under 4 meV more in the first or 8 meV in the second, and that gain is counted. One that runs out of steps may have up to 50 meV left. The size correction (after Kumagai and Oba) uses a static permittivity of 16.1 to 18.8 by axis, from our DFT code's perturbation theory with r²SCAN. That functional gives this crystal a direct gap of only 0.18 eV, so the permittivity is a rough one, from a coarse k-mesh that avoids the points of high symmetry.", "VASP then ran HSE06 on two of the defect's structures and on the perfect cell, with the atoms held. Those are the states that were stable in r²SCAN or might become so, and the hybrid hasn't tested any other charge. The valence-band top is the perfect cell's highest level, moved by r²SCAN's step from its k-point to the true top, and the gap of 0.9 eV is HSE06's by our DFT code. These values leave out spin–orbit coupling, which narrows the ground state's gap by 0.05 eV.", "As the Fermi level rises through the gap, the defect's charge goes from 0 to −1. (0/−1) is shallow: no deeper state of its hole was found, and a hydrogen-like model with a calculated band mass of 0.49 free-electron masses binds it by roughly 0.023 eV. No positive state was found to be stable in the gap.", "Counting from the valence-band top, the study from r²SCAN+rVV10's energies, in the same gap, has (0/−1) shallow, about 0.023 eV from the valence-band top by a hydrogen-like model.", "At a charge of −1, its 4 nearest Se (at first 2.39 Å away) move about 0.15 Å inwards.", "In HSE06 some of the charge is in a band at a charge of 0, so that state is left out.", "These further numbers aren't settled. A state at a charge of 0 isn't counted, since some of the charge is in a band. If it is counted, then by HSE06's own states, at 0 and −1, (0/−1) lies 0.08 eV above the valence-band top. The energy of so spread a hole depends on the cell. At its one k-point, the perfect crystal's highest filled level lies 0.10 eV below the valence-band top, and the hole gains up to 0.11 eV by exchange with itself."]}, "run_times": {"this_property": ["Our DFT code, r²SCAN single point, 2 runs (8 atoms): 8 s (4×4×4 k-mesh) and 17 s (200 k-points) on 4 vCPUs (AMD EPYC).", "Our DFT code, r²SCAN single point with band energies, 4 runs (8 atoms): from 13 s (128 k-points, bands at 3 k-points) to 29 s (128 k-points, bands at 97 k-points) on 4 vCPUs (AMD EPYC), summing to 69 s.", "Our DFT code, HSE06 single point with band energies, 2 runs (8 atoms, 75 k-points): 59 s (bands at 1 k-point) and 81 s (bands at 3 k-points) on 16 vCPUs (AMD EPYC).", "Our DFT code, HSE06 single point (8 atoms, 75 k-points): 58 s on 16 vCPUs (AMD EPYC).", "Our DFT code, r²SCAN DFPT permittivity and Born charges with their ground state (8 atoms, 4×4×4 k-mesh): 3.1 min on 16 vCPUs (AMD EPYC).", "Our DFT code, r²SCAN DFPT Γ-point phonons with their ground state (8 atoms, 4×4×4 k-mesh): 12 min on 16 vCPUs (AMD EPYC).", "pydefect, finite-size charge corrections, 6 runs: 2 s each on 4 vCPUs, summing to 12 s.", "Its runs, timed or not, include those on the perfect crystal, and the semilocal search for the defect's structures."]}}